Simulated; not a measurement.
{"subject": "Segregation of S in place of Mo to the coincidence interface of tetragonal MoSi2(110) with Ti(0001)", "series": ["Guests in place of Mo at the coincidence interface of tetragonal MoSi2(110) with Ti(0001), in which the guest changes", "S in place of Mo at the interfaces of MoSi2 (C11b), in which the other material or the faces that meet changes"], "method": "Plane-wave PAW r²SCAN, at a cutoff of 450 eV, with no spin–orbit coupling, zero-point energy or entropy. The periodic cell has 108 sites and one guest for every 0.71 nm² of the interface, 9.0 Å from its images. Its size is fixed, and its second interface, whose atoms are held, is 13.5 Å away across the MoSi2. The learned potential PET-MAD proposed forms at the interface from 36 starts. r²SCAN relaxed 4 of those forms, mostly the likeliest to be lowest. The perfect crystal, in a cell of 81 sites, was searched likewise. Throughout, the perfect crystal included, the guest replaces one Mo atom. It may prefer another sort of site, which isn't compared here. A guest beside a vacancy wasn't tried, and a large one may lie lower there. Nor was it tried on the sites of the Ti or inside that, where it may lie lower. Relaxations ran to 0.015 eV/Å, looser than the program's default, on 6 k-points with a Gaussian smearing of 0.25 eV. Each energy is a single point on 35 k-points, at a smearing of 0.15 eV, with a search for lower electronic states, extrapolated to no smearing. In those the program solves a few k-points and interpolates to the rest, which isn't its default, and the search's trials take a coarser mesh. The other cells' meshes are about as dense. The other methods are such single points on r²SCAN's lowest structures, scaled to their own volume of MoSi2: PBEsol (330 eV, lengths × 0.9978) and RPBE (330 eV, lengths × 1.0101). Neighbours are an element's atoms up to 1.25 times as far as its nearest. A Bader charge is left out where the program warned that the basins are ill-defined. A segregation energy is a form's energy less that of the guest's lowest form in the perfect crystal, so a negative one means that the interface binds it. The perfect crystal's lowest form was also relaxed in r²SCAN in a cell of 432 sites. That changes its lowest energy by +0.00 eV in r²SCAN, +0.01 eV in PBEsol and +0.01 eV in RPBE, and the segregation energies count from there. Whether the guest would dissolve or precipitate isn't tested.", "known_errors": "In our tests on 6 cases at interfaces, twice the area moved the lowest segregation energy by 0.04 eV on average (8% of the mean size, and at most 0.11 eV), and the change in the work of separation by 0.07 eV on average (8% of the mean size, and at most 0.18 eV). Harder searches on other potentials found a form over 0.05 eV lower, in the bulk or at the interface, in none of 20 random cases, and on the faces in 4 of 20. None of those tests had a compound wire or SiO2. In MoSi2 and WSi2 a defect's energy can converge slowly with the cell's size. So a weak binding's sign may differ at a lower coverage. ", "lab_check": "Too few measurements could be compared to pass or fail our segregation energies at interfaces. Against the only one, a loosely measured enthalpy at Al's interface with Al₂O₃, r²SCAN bound the guest too weakly, by 57% of the measured size.", "clean_interface": {"method": "r²SCAN", "surface_cells_of_wire_and_partner": [4, 9], "angle_between_their_shortest_lattice_vectors_deg": 0.1, "wire_strain_percent": 0, "partner_principal_strains_percent": [2.8, 2.5], "wire_thickness_A": 13.5, "partner_thickness_A": 9.2, "wire_atoms_in_a_full_layer": 12, "wire_atoms_added_at_the_interface": 0, "wires_outer_layers": [{"atoms": 12, "spacing_from_the_partners_first_layer_A": 2.31}], "pairs_across_the_interface": {"Mo-Ti": {"shortest_A": 2.55, "within_3.77_A": {"pairs_per_nm2": 26.8, "mean_A": 3.3}}, "Si-Ti": {"shortest_A": 2.43, "within_3.25_A": {"pairs_per_nm2": 24.0, "mean_A": 2.73}}}, "work_of_separation_J_m2": 3.98, "work_of_parting_one_layer_within_the_wire_J_m2": 3.75, "found_by": "learned potentials' searches over translations and the number of the wire's formula units, with the lowest forms relaxed in r²SCAN. The orientation and termination were chosen, and the interface was kept sharp."}, "in_the_perfect_crystal": [{"form": "in place of Mo", "r²SCAN": {"site_without_the_guest": {"neighbours": "10 Si at a mean 2.60 Å and 4 Mo at a mean 3.20 Å", "Voronoi_volume_A3": 13.3}, "guest_off_that_site_A": 0.84, "guest_to_neighbours_A": {"Si": [2.08, 2.38, 2.38, 2.39, 2.39]}, "guest_Voronoi_volume_A3": 13.6, "largest_move_of_the_host_A": 0.3, "guest_Bader_charge_e": -1.58}}], "at_the_interface": [{"form": "in place of Mo, 1.8 Å from the plane (the roomiest site)", "such_places_per_nm2": 1.41, "r²SCAN": {"site_without_the_guest": {"neighbours": "1 Ti at a mean 2.55 Å, 8 Si at a mean 2.65 Å and 2 Mo at a mean 3.22 Å", "Voronoi_volume_A3": 14.7}, "guest_off_that_site_A": 0.71, "guest_to_neighbours_A": {"Si": [2.27, 2.28], "Ti": [2.55], "Mo": [2.76, 2.76]}, "guest_Voronoi_volume_A3": 15.8, "largest_move_of_the_host_A": 0.72, "segregation_energy_eV": -4.69}}, {"form": "off its site, 0.6 Å from the plane, towards the Ti, with one Mo site left empty 1.9 Å away", "such_places_per_nm2": 2.82, "r²SCAN": {"site_without_the_guest": {"neighbours": "8 Si at a mean 2.59 Å, 4 Ti at a mean 3.13 Å and 2 Mo at a mean 3.19 Å", "Voronoi_volume_A3": 14.0}, "guest_off_that_site_A": 1.94, "guest_to_neighbours_A": {"Ti": [2.26, 2.28, 2.43, 2.54, 2.64], "Si": [2.76, 2.96, 3.06, 3.42]}, "guest_Voronoi_volume_A3": 15.5, "largest_move_of_the_host_A": 0.68, "segregation_energy_eV": -3.67}}, {"form": "in place of Mo, 0.3 Å from the plane", "such_places_per_nm2": 1.41, "r²SCAN": {"site_without_the_guest": {"neighbours": "8 Si at a mean 2.58 Å, 4 Ti at a mean 3.15 Å and 2 Mo at a mean 3.13 Å", "Voronoi_volume_A3": 14.0}, "guest_off_that_site_A": 1.28, "guest_to_neighbours_A": {"Si": [2.22, 2.59, 2.59], "Ti": [2.33, 2.33, 2.48]}, "guest_Voronoi_volume_A3": 14.8, "largest_move_of_the_host_A": 0.33, "segregation_energy_eV": -3.53}}, {"form": "in place of Mo, 3.9 Å from the plane (the tightest site)", "such_places_per_nm2": 1.41, "r²SCAN": {"site_without_the_guest": {"neighbours": "10 Si at a mean 2.60 Å and 4 Mo at a mean 3.19 Å", "Voronoi_volume_A3": 13.1}, "guest_off_that_site_A": 0.88, "guest_to_neighbours_A": {"Si": [2.2, 2.23, 2.27, 2.73], "Mo": [2.55]}, "guest_Voronoi_volume_A3": 13.6, "largest_move_of_the_host_A": 0.43, "guest_Bader_charge_e": -1.57, "segregation_energy_eV": -0.94}}], "lowest_form": {"segregation_energy_eV": {"r²SCAN": -4.69, "PBEsol": -4.19, "RPBE": -3.99}, "agreement": "The methods agree on the sign. In r²SCAN, PBEsol and RPBE the interface binds the guest. They span 0.70 eV, or 15% of the largest."}, "cohesion": {"method": "The cell is parted between its two materials by 13 Å of vacuum, with a dipole correction, and relaxed. The change in the work of separation is the guest's energy on the faces less that in its lowest form at the interface (Rice and Wang's measure), so a positive one strengthens it and a negative one embrittles it. This is ideal brittle parting, with no plasticity, and it matters only as far as the guest gathers there. r²SCAN relaxed 4 forms on the faces, all but one from the potential. The two materials stay joined at the cell's second interface.", "lab_check": "This sort missed its lab check, of the sign of a guest's effect on adhesion. With the guest in the lowest form that counted on either face, r²SCAN (in some cases r²SCAN+rVV10) had the right sign in 12 of 13 cases where it lowers a measured adhesion, and in 6 of 11 where it raises one (3 of 11 before we found values on oxides' faces unsound, and stopped counting them). With the guest kept on the wire's face those were 9 of 13 and 9 of 11. Most of the measurements are loose, and a bare face can be far more reactive than a real one.", "doubts": ["Some of these results are doubtful; see the notes after them."], "with_the_guest_on_the_face_of_the_wire": {"form": "1.7 Å beyond the outermost plane of the face of MoSi2, with one Mo site left empty 3.1 Å away", "r²SCAN": {"site_without_the_guest": {"neighbours": "8 Si at a mean 2.59 Å and 2 Mo at a mean 3.15 Å"}, "guest_off_that_site_A": 3.12, "guest_to_neighbours_A": {"Si": [2.2, 2.2], "Mo": [2.64]}, "largest_move_of_the_host_A": 0.11, "guest_Bader_charge_e": -1.29, "change_in_work_function_eV": 0.41, "segregation_energy_eV": -6.47}, "change_in_work_of_separation_eV_per_guest": {"r²SCAN": -1.78, "PBEsol": -1.7, "RPBE": -1.99}, "at_this_coverage": {"r²SCAN": {"J_m2": -0.4, "percent_of_the_clean_work": -10.1}}, "agreement": "The methods agree on the sign. In r²SCAN, PBEsol and RPBE it lowers the work of this parting, which may not be the easiest. They span 0.29 eV, or 15% of the largest."}, "with_the_guest_on_the_face_of_the_other_material": "No form there counted, so there's no value, though that parting may be the easier one.", "notes_on_the_results": {"doubts": ["In r²SCAN, PBEsol and RPBE, on the faces, the cell without the guest is magnetic, and the guest can change its moments.", "The clean MoSi2 parts more easily within itself, so this isn't where the joint would break, and its own atoms may also gain by staying on the other face."]}}, "structure": {"about": "The lowest form at the interface, relaxed in r²SCAN, in Å, from the guest outwards. The interface is normal to z.", "cell": [[9.035, 0.0, 0.0], [4.496, 7.837, 0.0], [-0.394, -0.228, 22.774]], "atoms": "S 0.00 0.00 0.00; Si 1.20 0.70 -1.80; Si -1.21 -0.70 -1.80; Ti 0.01 0.01 2.55; Mo -1.13 1.92 -1.63; Mo 1.11 -1.93 -1.63; Si -0.05 2.86 1.11; Si 2.46 -1.46 1.11; Si -2.48 1.46 1.13; Si 0.03 -2.88 1.13; Si 2.53 1.47 1.20; Si -2.56 -1.48 1.14; Si 1.11 3.25 -1.55; Si 3.37 -0.66 -1.55; Si -3.39 0.65 -1.55; Si -1.13 -3.27 -1.55; Mo -0.01 0.00 -3.87; Mo 3.35 1.94 -1.64; Mo -3.37 -1.95 -1.63; Ti -1.49 -2.56 3.17; Ti -2.96 -0.02 3.17; Ti 2.94 -0.05 3.19; Ti 1.42 2.58 3.19; Ti -1.48 2.57 3.20; Ti 1.49 -2.57 3.20; Mo 4.50 0.00 0.65; Mo 2.24 3.90 0.65; Si -0.03 2.61 -3.86; Si 2.25 -1.32 -3.86; Si 0.01 -2.62 -3.86; Si -2.27 1.31 -3.86; Si -2.30 -1.33 -3.94; Si 2.28 1.32 -3.96; Si 4.53 2.63 0.35; Si -4.57 -2.65 0.35; Ti -0.05 1.57 5.28; Ti 1.33 -0.83 5.28; Ti -1.43 -0.82 5.29; Mo 2.24 3.91 -3.86; Mo 4.51 -0.01 -3.86; Ti -4.52 -2.62 2.83; Ti 4.51 2.61 2.85; Si -1.12 -0.65 -6.14; Si 1.12 0.65 -6.16; Ti 3.10 1.80 5.28; Ti 0.00 -3.59 5.31; Ti -3.12 1.78 5.31; Si 4.48 2.60 -3.87; Si -4.50 -2.61 -3.85; Mo 1.12 -1.96 -6.12; Mo -1.14 1.95 -6.12; Si 5.67 3.28 -1.67; Si -5.69 -3.30 -1.67; Ti -4.51 -1.00 5.28; Ti -3.11 -3.41 5.28; Si 3.39 -0.65 -6.15; Si 1.13 3.26 -6.15; Si -1.14 -3.29 -6.15; Si -3.42 0.65 -6.15; Mo -3.39 -1.97 -6.12; Mo 3.38 1.96 -6.15; Ti -0.05 -0.03 7.62; Mo 6.75 3.91 0.60; Ti 2.99 -0.04 7.46; Ti 1.46 2.62 7.46; Ti -1.50 -2.58 7.58; Ti -2.99 -0.02 7.58; Ti -1.52 2.67 7.59; Ti 1.56 -2.65 7.60; Mo 0.01 0.01 -8.35; Ti -5.92 -3.43 5.30; Mo 6.75 3.91 -3.88; Si -2.30 -1.33 -8.34; Si 2.25 -1.31 -8.42; Si -0.01 2.60 -8.42; Si 0.00 -2.62 -8.42; Si -2.28 1.31 -8.42; Si 2.26 1.31 -8.49; Si 5.63 3.26 -6.13; Si -5.66 -3.28 -6.12; Ti 4.54 2.63 7.54; Ti -4.57 -2.65 7.61; Mo 4.51 0.00 -8.40; Mo 2.24 3.91 -8.40; Si -4.49 -2.60 -8.34; Si 4.49 2.60 -8.49; Ti 0.04 1.75 9.81; Ti 1.54 -0.84 9.81; Ti 2.99 1.73 9.52; Ti -1.54 -0.89 9.97; Ti -0.02 -3.54 9.82; Ti -3.08 1.75 9.82; Si -1.15 -0.67 -10.36; Ti -3.03 -3.55 9.76; Ti -4.58 -0.86 9.76; Mo 1.12 -1.96 -10.59; Mo -1.14 1.95 -10.59; Si 1.06 0.61 -10.76; Mo -3.39 -1.96 -10.57; Si -1.16 -3.22 -10.79; Si -3.37 0.60 -10.79; Si 1.06 3.32 -10.79; Si 3.41 -0.73 -10.79; Mo 3.37 1.95 -10.70; Mo 6.73 3.90 -8.35; Ti -6.04 -3.50 9.98; Si -5.63 -3.26 -10.36; Si 5.69 3.30 -10.76"}, "run_times": ["relaxations with the learned potential PET-MAD, which propose the guest's sites, 3 runs (81 to 108 atoms): 66 to 221 s each on 16 vCPUs (AMD EPYC, Intel Xeon).", "r²SCAN relaxation, 12 runs (81 to 108 atoms): 65 to 1,088 s each on 8 vCPUs (AMD EPYC, Intel Xeon).", "r²SCAN single point, with a search for lower electronic states, in the DFT code, 9 runs (81 to 108 atoms): 222 to 3,436 s each on 8 vCPUs (AMD EPYC, Intel Xeon).", "PBEsol stresses of the perfect crystal, for its lattice, in the DFT code (3 atoms): 20 s on 16 vCPUs (AMD EPYC).", "PBEsol single point, with a search for lower electronic states, in the DFT code, 6 runs (81 to 108 atoms): 78 to 405 s each on 8 vCPUs (AMD EPYC, Intel Xeon).", "RPBE stresses of the perfect crystal, for its lattice, in the DFT code (3 atoms): 19 s on 16 vCPUs (AMD EPYC).", "RPBE single point, with a search for lower electronic states, in the DFT code, 6 runs (81 to 108 atoms): 99 to 988 s each on 8 vCPUs (AMD EPYC, Intel Xeon).", "r²SCAN relaxation, in which at least one calculation stopped for want of memory, 6 runs: 247 to 605 s each on 8 vCPUs (AMD EPYC, AMD EPYC 9755, Intel Xeon).", "r²SCAN relaxation (108 atoms): 30 s on one H200.", "r²SCAN relaxation, 6 runs (108 to 432 atoms): 18 to 36 s each on one H100.", "r²SCAN single point, with a search for lower electronic states, in the DFT code (108 atoms): 89 s on one H200.", "r²SCAN single point, with a search for lower electronic states, in the DFT code, 4 runs (108 to 432 atoms): 69 to 95 s each on one H100.", "PBEsol single point, with a search for lower electronic states, in the DFT code, 4 runs (108 to 432 atoms): 24 to 46 s each on one H100.", "PBEsol single point, with a search for lower electronic states, in the DFT code (108 atoms): 39 s on one H200.", "RPBE single point, with a search for lower electronic states, in the DFT code, 4 runs (108 to 432 atoms): 24 to 41 s each on one H100.", "RPBE single point, with a search for lower electronic states, in the DFT code (108 atoms): 40 s on one H200.", "rev-vdW-DF2 stresses of the perfect crystal, for its lattice, in the DFT code (3 atoms): 36 s on 16 vCPUs (Intel Xeon).", "rev-vdW-DF2 single point, with a search for lower electronic states, in the DFT code, 2 runs (81 atoms): 110 to 112 s each on 8 vCPUs (AMD EPYC).", "rev-vdW-DF2 single point, with a search for lower electronic states, in the DFT code, 2 runs (432 atoms): 26 to 34 s each on one H100."]}